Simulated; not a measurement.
{"series": "Wet etching by H₂O₂, as an oxidant, with 2 further water molecules: Si–SiH₃, with H or OH on the centre", "what_changes": "the number of OH groups on the centre", "about": "These values are gathered from the members' own records, and the series may have further members that aren't given here. A pair of members is compared in the methods that have both. The methods disagree on it if two put it in opposite orders, each by more than any stated margin, and it's otherwise too close to tell if one is within that margin. Signs are counted likewise. A percentage is null where the mean size is within the margin. Agreement between methods doesn't show that they're right.", "quantities": [{"quantity": "the free-energy barrier at 25 °C, in kJ/mol, as the largest rise from the separate reactants, their complex or an intermediate", "methods_and_checks": ["Each cluster is a free molecule, whose name gives the bond that breaks after a dash, or as atoms 1 and 2 of its SMILES, and one step's rate isn't a film's etch rate. The functionals' values are def2-TZVPD single points by PySCF 2.15.1, in SMD water unless another continuum is named, on B3LYP-D4's structures, which a learned potential proposed, and with B3LYP-D4's vibrations. Any CCSD(T) is Psi4 1.11's DLPNO, with MP2's correction to the basis limit and ωB97M-V's solvation. The separate reactants are the cluster alone, and the etchant with its waters, each at 1 mol/L but for water, which is pure. Every method's barrier is along the path whose top is the lowest found by ωB97M-V, though it may start from a minimum beside that path, and every method's highest free energy is on that same path, which needn't be the lowest by the other methods. These calculations missed their check against measurements. ωB97M-V's barriers are 13 kJ/mol (17%) off on average for molecules in water, and order 49 of 53 clearly different pairs rightly, but its differences are about as far off as the measured ones are large. Against films' etch rates it's 27 kJ/mol (30%) off for Si, Ge and their compounds, and 44 (54%) too low for metals' oxides. It orders only 24 of 35 clear pairs of films rightly, and wrongly makes nitride faster than silica in dilute HF, and Ge slower than Si in H₂O₂.", "In our oxidations by peroxides, ωB97M-V is on average 14 kJ/mol (about 12% of the barrier) above CCSD(T) at 100 highest saddles whose O–O is over 1.7 Å, by up to 49, but on average level with it at 292 shorter ones. So a barrier with a long O–O is probably too high, and its choice between two mechanisms with unlike O–O lengths is unreliable.", "The products' complex is the lowest oxidised form that was found, which may lie further steps beyond the last saddle."], "members": [{"member": "SiH₃–SiH₃", "note": "Oxidation in several steps. Its record lists a doubt.", "ωB97M-V": 125.2, "PBE0-D3(BJ)": 126.8, "r²SCAN-D4": 120.8, "LC-ωPBE-D3(BJ)": 141.1, "CCSD(T)": 136.6, "ωB97M-V in C-PCM": 134.3}, {"member": "Si(OH)₃–SiH₃", "note": "Oxidation in several steps.", "ωB97M-V": 102.0, "PBE0-D3(BJ)": 84.7, "r²SCAN-D4": 67.8, "LC-ωPBE-D3(BJ)": 122.4, "CCSD(T)": 96.9, "ωB97M-V in C-PCM": 98.6}], "agreement": {"margin": 4.0, "all methods": {"on_each_member's_sign": {"agree": 2, "disagree": 0}, "on_each_pair's_order": {"agree": 1, "disagree": 0}}, "PBE0-D3(BJ) against ωB97M-V": {"on_each_member's_sign": {"agree": 2, "disagree": 0}, "on_each_pair's_order": {"agree": 1, "disagree": 0}, "mean_difference": -7.85, "mean_absolute_difference_as_percent_of_the_mean_size": 8.3, "mean_absolute_difference_in_changes_between_members_as_percent_of_their_mean_size": 81.5}, "r²SCAN-D4 against ωB97M-V": {"on_each_member's_sign": {"agree": 2, "disagree": 0}, "on_each_pair's_order": {"agree": 1, "disagree": 0}, "mean_difference": -19.3, "mean_absolute_difference_as_percent_of_the_mean_size": 17.0, "mean_absolute_difference_in_changes_between_members_as_percent_of_their_mean_size": 128.4}, "LC-ωPBE-D3(BJ) against ωB97M-V": {"on_each_member's_sign": {"agree": 2, "disagree": 0}, "on_each_pair's_order": {"agree": 1, "disagree": 0}, "mean_difference": 18.1, "mean_absolute_difference_as_percent_of_the_mean_size": 16.0, "mean_absolute_difference_in_changes_between_members_as_percent_of_their_mean_size": 19.4}, "CCSD(T) against ωB97M-V": {"on_each_member's_sign": {"agree": 2, "disagree": 0}, "on_each_pair's_order": {"agree": 1, "disagree": 0}, "mean_difference": 3.15, "mean_absolute_difference_as_percent_of_the_mean_size": 7.3, "mean_absolute_difference_in_changes_between_members_as_percent_of_their_mean_size": 71.1}, "ωB97M-V in C-PCM against ωB97M-V": {"on_each_member's_sign": {"agree": 2, "disagree": 0}, "on_each_pair's_order": {"agree": 1, "disagree": 0}, "mean_difference": 2.85, "mean_absolute_difference_as_percent_of_the_mean_size": 5.5, "mean_absolute_difference_in_changes_between_members_as_percent_of_their_mean_size": 53.9}}}, {"quantity": "the path's highest free energy above the separate reactants at 25 °C, in kJ/mol", "methods_and_checks": ["Each cluster is a free molecule, whose name gives the bond that breaks after a dash, or as atoms 1 and 2 of its SMILES, and one step's rate isn't a film's etch rate. The functionals' values are def2-TZVPD single points by PySCF 2.15.1, in SMD water unless another continuum is named, on B3LYP-D4's structures, which a learned potential proposed, and with B3LYP-D4's vibrations. Any CCSD(T) is Psi4 1.11's DLPNO, with MP2's correction to the basis limit and ωB97M-V's solvation. The separate reactants are the cluster alone, and the etchant with its waters, each at 1 mol/L but for water, which is pure. Every method's barrier is along the path whose top is the lowest found by ωB97M-V, though it may start from a minimum beside that path, and every method's highest free energy is on that same path, which needn't be the lowest by the other methods. These calculations missed their check against measurements. ωB97M-V's barriers are 13 kJ/mol (17%) off on average for molecules in water, and order 49 of 53 clearly different pairs rightly, but its differences are about as far off as the measured ones are large. Against films' etch rates it's 27 kJ/mol (30%) off for Si, Ge and their compounds, and 44 (54%) too low for metals' oxides. It orders only 24 of 35 clear pairs of films rightly, and wrongly makes nitride faster than silica in dilute HF, and Ge slower than Si in H₂O₂.", "In our oxidations by peroxides, ωB97M-V is on average 14 kJ/mol (about 12% of the barrier) above CCSD(T) at 100 highest saddles whose O–O is over 1.7 Å, by up to 49, but on average level with it at 292 shorter ones. So a barrier with a long O–O is probably too high, and its choice between two mechanisms with unlike O–O lengths is unreliable.", "The products' complex is the lowest oxidised form that was found, which may lie further steps beyond the last saddle."], "members": [{"member": "SiH₃–SiH₃", "ωB97M-V": 125.2, "PBE0-D3(BJ)": 126.8, "r²SCAN-D4": 120.8, "LC-ωPBE-D3(BJ)": 141.1, "CCSD(T)": 136.6, "ωB97M-V in C-PCM": 134.3}, {"member": "Si(OH)₃–SiH₃", "ωB97M-V": 102.0, "PBE0-D3(BJ)": 84.7, "r²SCAN-D4": 67.8, "LC-ωPBE-D3(BJ)": 122.4, "CCSD(T)": 96.9, "ωB97M-V in C-PCM": 98.6}], "agreement": {"margin": 4.0, "all methods": {"on_each_member's_sign": {"agree": 2, "disagree": 0}, "on_each_pair's_order": {"agree": 1, "disagree": 0}}, "PBE0-D3(BJ) against ωB97M-V": {"on_each_member's_sign": {"agree": 2, "disagree": 0}, "on_each_pair's_order": {"agree": 1, "disagree": 0}, "mean_difference": -7.85, "mean_absolute_difference_as_percent_of_the_mean_size": 8.3, "mean_absolute_difference_in_changes_between_members_as_percent_of_their_mean_size": 81.5}, "r²SCAN-D4 against ωB97M-V": {"on_each_member's_sign": {"agree": 2, "disagree": 0}, "on_each_pair's_order": {"agree": 1, "disagree": 0}, "mean_difference": -19.3, "mean_absolute_difference_as_percent_of_the_mean_size": 17.0, "mean_absolute_difference_in_changes_between_members_as_percent_of_their_mean_size": 128.4}, "LC-ωPBE-D3(BJ) against ωB97M-V": {"on_each_member's_sign": {"agree": 2, "disagree": 0}, "on_each_pair's_order": {"agree": 1, "disagree": 0}, "mean_difference": 18.1, "mean_absolute_difference_as_percent_of_the_mean_size": 16.0, "mean_absolute_difference_in_changes_between_members_as_percent_of_their_mean_size": 19.4}, "CCSD(T) against ωB97M-V": {"on_each_member's_sign": {"agree": 2, "disagree": 0}, "on_each_pair's_order": {"agree": 1, "disagree": 0}, "mean_difference": 3.15, "mean_absolute_difference_as_percent_of_the_mean_size": 7.3, "mean_absolute_difference_in_changes_between_members_as_percent_of_their_mean_size": 71.1}, "ωB97M-V in C-PCM against ωB97M-V": {"on_each_member's_sign": {"agree": 2, "disagree": 0}, "on_each_pair's_order": {"agree": 1, "disagree": 0}, "mean_difference": 2.85, "mean_absolute_difference_as_percent_of_the_mean_size": 5.5, "mean_absolute_difference_in_changes_between_members_as_percent_of_their_mean_size": 53.9}}}, {"quantity": "the free energy of the whole reaction with the neutral reagent, between separate molecules with no explicit water at 25 °C, in kJ/mol", "methods_and_checks": ["Each cluster is a free molecule, whose name gives the bond that breaks after a dash, or as atoms 1 and 2 of its SMILES, and one step's rate isn't a film's etch rate. The functionals' values are def2-TZVPD single points by PySCF 2.15.1, in SMD water unless another continuum is named, on B3LYP-D4's structures, which a learned potential proposed, and with B3LYP-D4's vibrations. Any CCSD(T) is Psi4 1.11's DLPNO, with MP2's correction to the basis limit and ωB97M-V's solvation. The separate reactants are the cluster alone, and the etchant with its waters, each at 1 mol/L but for water, which is pure.", "Against eight measured equilibria, ωB97M-V's net reactions are 28 kJ/mol (109%) too favourable for the four in which HF replaces a borate's OH, and 6 (47%) off on average for the rest."], "members": [{"member": "SiH₃–SiH₃", "ωB97M-V": -502.7, "PBE0-D3(BJ)": -475.6, "r²SCAN-D4": -489.2, "LC-ωPBE-D3(BJ)": -490.9, "CCSD(T)": -512.1, "ωB97M-V in C-PCM": -504.9}, {"member": "Si(OH)₃–SiH₃", "ωB97M-V": -546.9, "PBE0-D3(BJ)": -521.1, "r²SCAN-D4": -536.5, "LC-ωPBE-D3(BJ)": -535.5, "CCSD(T)": -557.8, "ωB97M-V in C-PCM": -549.1}], "agreement": {"margin": 4.0, "all methods": {"on_each_member's_sign": {"agree": 2, "disagree": 0}, "on_each_pair's_order": {"agree": 1, "disagree": 0}}, "PBE0-D3(BJ) against ωB97M-V": {"on_each_member's_sign": {"agree": 2, "disagree": 0}, "on_each_pair's_order": {"agree": 1, "disagree": 0}, "mean_difference": 26.4, "mean_absolute_difference_as_percent_of_the_mean_size": 5.0, "mean_absolute_difference_in_changes_between_members_as_percent_of_their_mean_size": 2.9}, "r²SCAN-D4 against ωB97M-V": {"on_each_member's_sign": {"agree": 2, "disagree": 0}, "on_each_pair's_order": {"agree": 1, "disagree": 0}, "mean_difference": 11.9, "mean_absolute_difference_as_percent_of_the_mean_size": 2.3, "mean_absolute_difference_in_changes_between_members_as_percent_of_their_mean_size": 7.0}, "LC-ωPBE-D3(BJ) against ωB97M-V": {"on_each_member's_sign": {"agree": 2, "disagree": 0}, "on_each_pair's_order": {"agree": 1, "disagree": 0}, "mean_difference": 11.6, "mean_absolute_difference_as_percent_of_the_mean_size": 2.2, "mean_absolute_difference_in_changes_between_members_as_percent_of_their_mean_size": 0.9}, "CCSD(T) against ωB97M-V": {"on_each_member's_sign": {"agree": 2, "disagree": 0}, "on_each_pair's_order": {"agree": 1, "disagree": 0}, "mean_difference": -10.2, "mean_absolute_difference_as_percent_of_the_mean_size": 1.9, "mean_absolute_difference_in_changes_between_members_as_percent_of_their_mean_size": 3.4}, "ωB97M-V in C-PCM against ωB97M-V": {"on_each_member's_sign": {"agree": 2, "disagree": 0}, "on_each_pair's_order": {"agree": 1, "disagree": 0}, "mean_difference": -2.2, "mean_absolute_difference_as_percent_of_the_mean_size": 0.4, "mean_absolute_difference_in_changes_between_members_as_percent_of_their_mean_size": 0.0}}}]}